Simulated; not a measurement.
{"formula": "Mg3Sb2", "space_group": "P-3m1", "property": "the gap and the moments in a hybrid functional", "method": {"name": "a hybrid functional, starting from the crystal as relaxed in r²SCAN+rVV10", "program": "dft", "settings": {"hybrid": "PBE0"}, "run_in": "PBE0", "as_run": ["The DFT code calculated the crystal as relaxed in r²SCAN+rVV10, with no atom moved, in PBE0, which has 25% exact exchange at every range, with the rest of exchange and correlation from PBE."], "in_general": "Bands and any moments are made self-consistent in the hybrid from the ground state's magnetic order, with atoms held and without spin–orbit coupling. The less a crystal screens, the more exact exchange it needs. In our tests against 125 nonmagnetic solids' measured gaps, HSE06 was mostly nearer where PBE0 gave under 5 eV, which averaged 0.5 too wide. PBE0 was nearer above. Beyond 6.5 eV both fell short. The DFT code gives the levels and the moments, and our own scripts find the band edges among them."}, "notes": ["The DFT code calculated the crystal as relaxed in r²SCAN+rVV10, with no atom moved, in PBE0, which has 25% exact exchange at every range, with the rest of exchange and correlation from PBE."], "values": {"band_gap_by_PBE0_in_eV": 1.21}, "structure": {"cell": {"a": 4.554, "c": 7.216}, "sites": [["Mg", "1a", 0, 0, 0], ["Mg", "2d", "1/3", "2/3", 0.3666], ["Sb", "2d", "1/3", "2/3", 0.7721]], "relaxed_in": "r²SCAN+rVV10", "starting_structure": "a measured one from the Crystallography Open Database"}, "notes_on_the_results": {"notes": ["Band gap (PBE0): 1.21 eV, indirect, from Γ to a point near k = (0.44, 0, 0.33). The least direct gap is 2.41 eV, at Γ. r²SCAN+rVV10's own gap is 0.56 eV, from Γ to K, and its least direct gap is 1.76 eV. Here k is in the reciprocal axes of the conventional cell."]}, "run_times": {"this_calculation": ["PBE0 single point (5 atoms, 144 k-points): 13 s on 16 vCPUs (AMD EPYC).", "PBE0 single point with band energies (5 atoms, 144 k-points, bands at 2 k-points): 30 s on 16 vCPUs (AMD EPYC).", "Together these used 11 vCPU-minutes."]}}